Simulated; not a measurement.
{"formula": "Ba2LaAuO6", "space_group": "Fm-3m", "property": "electronic permittivity and Born charges", "method": {"name": "HSE06 perturbation theory, with the ions held, on the structure from r²SCAN", "program": "dft", "known_error": "In our tests of HSE06 on 19 crystals without moments, the electronic permittivity was typically 2% from the measured one, and at worst 35% too low."}, "notes": ["The indices and the reflectance, at normal incidence, hold well below the gap and above the vibrations, and the polarisability is by Clausius and Mossotti's relation.", "Tensors have x along a and y in the plane of a and b, and a Born tensor is that of the atom at its site's listed position, with a row for each direction of the field.", "The values leave out spin–orbit coupling.", "The remaining notes are on the crystal's structure and ground state.", "In our tests on compounds of Rh, Ir, Pd, Pt or Au with oxygen or a halogen, the gap in r²SCAN was typically 30 to 50% narrower than HSE06's, which may itself be too wide."], "caution": "Some of these results are doubtful; see the notes after them.", "values": {"electronic_permittivity": 5.16, "refractive_index": 2.27, "principal_refractive_indices": [2.271, 2.271, 2.271], "birefringence": 0.0, "reflectance_below_the_gap": 0.151, "electronic_polarisability_Å3_per_formula_unit": 22.1, "electronic_permittivity_tensor": [[5.16, 0, 0], [0, 5.16, 0], [0, 0, 5.16]], "born_charges_e": [{"site": "Ba", "mean": 2.72}, {"site": "La", "mean": 5.36}, {"site": "Au", "mean": 3.57}, {"site": "O", "mean": -2.39, "tensor": [[-4.34, 0, 0], [0, -1.42, 0], [0, 0, -1.42]]}]}, "structure": {"cell": {"a": 8.601}, "sites": [["Ba", "8c", 0.25, 0.25, 0.25], ["La", "4a", 0, 0, 0], ["Au", "4b", 0.5, 0.5, 0.5], ["O", "24e", 0.2683, 0, 0]], "relaxed_in": "r²SCAN", "starting_structure": "a calculated one from the Open Quantum Materials Database"}, "ground_state": {"method": "r²SCAN", "program": "dft", "energy_above_hull_meV_per_atom": 14, "magnetic_order": "none"}, "notes_on_the_results": {"notes": ["The structure's stability wasn't tested in HSE06. In r²SCAN a vibration at Γ is imaginary, at 74i cm⁻¹."]}, "run_times": {"this_property": ["HSE06 single point (10 atoms, 3×3×3 k-mesh): 7 s on 16 vCPUs (AMD EPYC).", "HSE06 DFPT permittivity and Born charges with their ground state (10 atoms, 3×3×3 k-mesh, further k-points of its own for the field's response): 61 s on 16 vCPUs (AMD EPYC).", "Together these used 18 vCPU-minutes."]}}